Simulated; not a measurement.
{"formula": "Sr2GaTaO6", "space_group": "Fm-3m", "property": "large polarons", "method": {"name": "r²SCAN, by Fröhlich's model and Feynman's solution of it, from the band masses, the Born charges and the vibrations at Γ", "program": "dft", "known_error": "In our tests on six simple semiconductors and halides, the electrons' coupling lay within 20% of the value that follows from measurements in five (listed by Devreese, arXiv:cond-mat/0004497) and was half of it in CuCl (whose measured phonon we took from memory), and holes, edges of d or f bands and compounds of Pb, Bi or Po weren't tested."}, "notes": ["Spin–orbit coupling is left out. Where an edge is made of the levels of Ta, other than s levels, it can change that carrier's mass severalfold, and the other values change with the mass.", "Masses are in electron masses, at the polar phonons' energy from each band edge, and α is the Fröhlich coupling. The model leaves out short-range forces, which can trap a carrier whatever its α.", "The remaining notes are on the crystal's structure and ground state.", "A measured crystal that otherwise matches it is reported with a distortion to a lower symmetry, which the calculated one lacks.", "In a wide-gap oxide of Ti, V, Nb, Ta, Mo or W, the gap in r²SCAN is typically 0 to 15% below the measured edge of absorption, by our tests.", "With spin–orbit coupling a gap in r²SCAN is usually too narrow, so it needn't be nearer the real one than the gap without."], "caution": "Some of these results are doubtful; see the notes after them.", "structure": {"cell": {"a": 7.892}, "sites": [["Sr", "8c", 0.25, 0.25, 0.25], ["Ga", "4a", 0, 0, 0], ["Ta", "4b", 0.5, 0.5, 0.5], ["O", "24e", 0.2498, 0, 0]], "relaxed_in": "r²SCAN", "starting_structure": "a calculated one from the Open Quantum Materials Database"}, "values": {"electron_frohlich_coupling": null, "electron_polaron_binding_meV": null, "electron_polaron_mass_m_e": null, "hole_frohlich_coupling": null, "hole_polaron_binding_meV": null, "hole_polaron_mass_m_e": null, "mean_longitudinal_polar_phonon_meV": null}, "ground_state": {"method": "r²SCAN", "program": "dft", "energy_above_hull_meV_per_atom": 0, "magnetic_order": "none"}, "notes_on_the_results": {"notes": ["A vibration at Γ is imaginary, at 95i cm⁻¹, so the crystal would distort. That vibration's kinetic energy is 100% O.", "ε∞ is 4.16. What follows is for the undistorted crystal, and leaves out any vibration that stays imaginary with the long wave's own field. By the others, 1/ε∞ − 1/ε₀, as a mean over directions, is 0.208. The longitudinal polar modes that screen most lie between 56 and 95 meV. Of all this, only ε∞ counts as a value.", "Electrons, at Γ: the conductivity mass is 1.4, and α uses ⟨√m⟩² = 1.4, over 3 bands. Summed over the polar modes, α is 3.56, and with a mean phonon of 69 meV the length √(ħ/2mω) is 6.2 Å. The polaron is bound by 259 meV, and its mass is 3.2. The bands' mixing, which is left out, would make the polaron heavier. By direction and band, the masses run from about 0.82 to 5.8 or more, so one mass stands for them only roughly. None of these numbers for the electrons counts as a value, since the crystal would distort.", "Holes, at Γ: the conductivity mass is 1.8, and α uses ⟨√m⟩² = 1.7, over 3 bands. Summed over the polar modes, α is 3.90, and with a mean phonon of 69 meV the length √(ħ/2mω) is 5.7 Å. The polaron is bound by 285 meV, and its mass is 4.7. The bands' mixing, which is left out, would make the polaron heavier. By direction and band, the masses run from about 0.85 to 11 or more, so one mass stands for them only roughly. So heavy a carrier, with so short a length, may really be a small polaron, which this model doesn't describe. None of these numbers for the holes counts as a value, since the crystal would distort."]}, "run_times": {"this_property": ["r²SCAN DFPT Γ-point phonons, permittivity and Born charges with their ground state (10 atoms, 4×4×4 k-mesh, further k-points of its own for the field's response): 44 s on 4 vCPUs (Intel Xeon).", "r²SCAN single point with band energies (10 atoms, 4×4×4 k-mesh, bands at 49 k-points): 15 s on 4 vCPUs (Intel Xeon).", "Together these used 3.9 vCPU-minutes."]}}